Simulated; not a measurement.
{"material": "amorphous Zr₆₀Hf₄₀ oxynitride with 50% N", "family": "amorphous high-κ oxides", "design": {"base": "Hf", "second": "Zr", "second_percent": 60, "third": null, "third_percent": 0, "fourth": null, "fourth_percent": 0, "nitrogen": 50}, "nominal_atomic_percent": {"Hf": 15.38, "N": 30.77, "O": 30.77, "Zr": 23.08}, "method": "One cell of this glass, which learned potentials quenched from the melt and DFT then relaxed. One cell's values scatter about the glass's. Springs kept the hot anions from pairing. So fast a quench leaves more disorder than a real glass has, and the composition may really crystallise or unmix. VASP then calculated the cells in r²SCAN+rVV10 at one k-point, without spin. A cell counts as relaxed if no force is over 0.15 eV/Å. A learned potential proposes how the ions follow a strain or a field, and directions in which it slides are pinned. That can leave one cell's modulus a fifth too high. The moduli are Voigt's averages, an upper bound. Neighbours are counted within 1.32 times the cation's usual distance to its three nearest anions, and their means are over the cations. The mean bond length averages each kind of bond's median. The formation energy is from the elements' crystals and molecules, whose runs had their own cutoff and k-meshes, with no correction. The electrons' responses are plain r²SCAN's. The spectrum is of independent electrons on a finer mesh, with the empty bands raised by HSE06's shift. Tauc's line is fitted where α is 30,000 to 200,000 per cm, and no gap is given where it ends well below the cells' lowest transitions. The index is at 633 nm, from ε∞ in a finite field, with that spectrum's dispersion.", "check_against_measurements": {"summary": "Against measurements on dense films and bulk glasses of oxides and oxynitrides, this method's mean error, and its root-mean-square error in a change, were: density 1% low and 5% (45 cases); Young's modulus 18% low and 21% (29 cases); index 1% high and 3% (34 cases); dielectric constant κ 3% low and 37% (76 cases); Tauc gap 13% low and 23% (31 cases, and 1 with no value). Over amorphous materials of all sorts, they were 1% high and 2% for 50 bond lengths, and 1% high and 13% for 53 coordination numbers. No formation energy or thermal conductivity was compared.", "properties": {"density": {"bar": "met", "least_change_taken_as_resolved": "12%"}, "Young's modulus": {"bar": "missed, with an error in a change of 21% (23% among films), against a bar of 11% and 64% for predicting no change", "least_change_taken_as_resolved": "26%"}, "refractive index": {"bar": "missed, with an error in a change of 4.1% among films, against a bar of 3.5% and 19% for predicting no change", "least_change_taken_as_resolved": "7%"}, "dielectric constant κ": {"bar": "missed, with an error in a change of 37% (45% among films), against a bar of 15% and 90% for predicting no change", "least_change_taken_as_resolved": "57%"}, "Tauc gap": {"bar": "missed, with an error in a change of 23%, against a bar of 9% and 39% for predicting no change", "least_change_taken_as_resolved": "26%"}, "mean bond length": {"bar": "missed, with an error in a change of 2.7% among films, against a bar of 2% and 22% for predicting no change", "least_change_taken_as_resolved": "4%"}, "mean coordination number": {"bar": "missed, with an error in a change of 13% (15% among films), against a bar of 10% and 69% for predicting no change", "least_change_taken_as_resolved": "17%"}}}, "known_limit": "In the comparison with measurements, five of nine films with much La or Zr had a calculated κ of 1.6 to 1.8 times the measured one, though two of LaLuO₃ had a third too little. So a rise in κ that comes from adding either may not be real.", "atoms_in_the_cell": {"Hf": 16, "N": 32, "O": 32, "Zr": 24}, "density_g_per_cm3": 7.462, "youngs_modulus_gpa": 173.208, "mean_coordination": 6.075, "mean_bond_length_angstrom": 2.171, "formation_energy_ev_per_atom": -2.624, "static_dielectric_constant": 28.817, "refractive_index": 2.603, "tauc_gap_ev": 3.016, "bulk_modulus_gpa": 156.73, "shear_modulus_gpa": 65.818, "electronic_dielectric_constant": 6.281, "hse06_gap_between_levels_at_gamma_ev": 3.206, "failures": [], "structure_from_the_learned_potential": {"cubic_cell_side_angstrom": 11.014, "positions_angstrom": {"Hf": [[5.407, 3.527, 9.867], [1.968, 10.096, 7.54], [2.59, 6.356, 7.528], [8.016, 7.844, 2.757], [8.372, 9.688, 7.793], [2.477, 8.449, 2.083], [1.435, 1.805, 10.193], [5.777, 5.683, 3.431], [5.315, 8.773, 7.796], [0.924, 0.131, 1.92], [10.039, 9.712, 0.125], [10.782, 6.919, 1.328], [10.178, 1.482, 6.034], [8.634, 4.193, 2.783], [8.368, 6.968, 5.812], [5.253, 4.953, 6.544]], "N": [[4.483, 7.145, 6.711], [9.257, 2.617, 4.163], [7.433, 2.7, 9.811], [5.518, 3.328, 7.771], [3.114, 3.348, 9.663], [9.75, 7.604, 4.0], [1.236, 8.311, 8.268], [2.035, 3.712, 1.253], [2.299, 0.736, 8.717], [9.001, 2.917, 7.251], [0.793, 10.857, 5.984], [1.63, 9.728, 3.512], [3.66, 1.743, 5.756], [2.717, 6.601, 0.919], [0.427, 6.708, 10.461], [0.728, 2.829, 6.557], [10.974, 3.29, 9.85], [2.624, 0.748, 0.664], [10.124, 4.813, 1.593], [3.305, 6.47, 9.468], [9.228, 8.77, 9.431], [6.037, 4.123, 4.711], [1.156, 4.558, 3.95], [6.012, 5.406, 10.131], [7.284, 5.447, 6.902], [9.071, 8.028, 1.029], [3.193, 4.517, 6.708], [6.051, 8.082, 9.614], [5.71, 10.665, 0.567], [9.138, 5.469, 9.3], [1.634, 1.625, 3.379], [0.875, 8.974, 0.879]], "O": [[7.262, 7.94, 7.309], [1.054, 5.412, 8.394], [9.308, 0.015, 4.808], [10.214, 10.221, 2.64], [5.222, 2.436, 0.653], [9.07, 0.47, 7.441], [9.541, 8.697, 6.42], [3.447, 9.758, 6.131], [6.423, 10.368, 7.291], [7.473, 5.775, 2.344], [6.681, 1.121, 2.958], [4.811, 5.376, 1.713], [7.467, 10.958, 9.552], [6.84, 1.795, 5.871], [3.905, 6.226, 4.065], [10.454, 1.592, 1.846], [5.051, 1.179, 9.063], [0.142, 0.317, 10.779], [1.744, 7.187, 5.667], [8.981, 5.208, 4.653], [8.113, 2.832, 1.381], [3.805, 3.443, 3.474], [3.666, 9.444, 8.843], [8.474, 10.902, 0.893], [4.225, 8.845, 3.306], [3.624, 8.975, 0.393], [10.252, 6.091, 6.688], [6.803, 7.179, 4.441], [4.246, 0.657, 3.269], [1.242, 6.938, 2.96], [7.478, 9.72, 3.212], [6.21, 8.111, 1.456]], "Zr": [[10.501, 7.152, 8.666], [5.642, 10.204, 2.554], [4.829, 6.808, 0.092], [3.586, 2.333, 7.855], [9.164, 3.896, 10.641], [1.937, 4.994, 10.369], [5.357, 2.068, 4.545], [2.767, 5.311, 2.539], [2.11, 8.088, 10.185], [7.962, 3.691, 5.745], [4.002, 10.884, 10.319], [2.259, 3.357, 5.271], [8.778, 0.776, 2.987], [3.547, 2.239, 1.81], [2.493, 0.225, 4.651], [7.093, 1.495, 8.021], [10.625, 4.017, 7.856], [7.155, 9.179, 10.888], [7.312, 6.303, 8.827], [10.65, 9.552, 4.595], [3.53, 7.967, 5.07], [7.066, 1.315, 0.293], [0.126, 6.18, 4.722], [0.456, 3.197, 2.514]]}}, "structure_relaxed_by_dft": {"cubic_cell_side_angstrom": 11.015, "positions_angstrom": {"Hf": [[5.419, 3.531, 9.887], [1.961, 10.13, 7.553], [2.616, 6.278, 7.512], [8.02, 7.843, 2.731], [8.319, 9.702, 7.795], [2.465, 8.421, 2.087], [1.43, 1.794, 10.19], [5.77, 5.701, 3.426], [5.265, 8.808, 7.753], [0.924, 0.103, 1.922], [10.031, 9.711, 0.102], [10.781, 6.919, 1.327], [10.183, 1.44, 6.041], [8.625, 4.202, 2.768], [8.342, 7.0, 5.804], [5.313, 4.95, 6.533]], "N": [[4.481, 7.131, 6.698], [9.306, 2.641, 4.143], [7.438, 2.722, 9.834], [5.555, 3.315, 7.779], [3.096, 3.358, 9.654], [9.751, 7.602, 3.992], [1.166, 8.398, 8.314], [2.034, 3.693, 1.266], [2.313, 0.765, 8.714], [8.992, 2.911, 7.268], [0.805, 10.881, 5.973], [1.636, 9.716, 3.528], [3.683, 1.739, 5.755], [2.679, 6.568, 0.917], [0.424, 6.707, 10.447], [0.726, 2.838, 6.553], [11.005, 3.335, 9.859], [2.628, 0.718, 0.656], [10.142, 4.811, 1.593], [3.277, 6.474, 9.466], [9.157, 8.746, 9.44], [6.073, 4.141, 4.717], [1.186, 4.543, 3.97], [5.961, 5.439, 10.084], [7.309, 5.472, 6.907], [9.083, 8.013, 1.013], [3.241, 4.478, 6.731], [6.013, 8.133, 9.6], [5.719, 10.658, 0.583], [9.113, 5.48, 9.328], [1.671, 1.616, 3.357], [0.876, 8.953, 0.889]], "O": [[7.21, 7.969, 7.288], [1.016, 5.445, 8.354], [9.349, 0.036, 4.787], [10.211, 10.2, 2.623], [5.203, 2.433, 0.656], [9.067, 0.47, 7.439], [9.488, 8.736, 6.406], [3.463, 9.741, 6.162], [6.387, 10.419, 7.307], [7.477, 5.78, 2.332], [6.689, 1.116, 2.954], [4.815, 5.396, 1.701], [7.472, 10.965, 9.548], [6.887, 1.804, 5.847], [3.902, 6.217, 4.071], [10.479, 1.57, 1.835], [5.071, 1.216, 9.111], [0.146, 0.307, 10.769], [1.713, 7.154, 5.728], [9.003, 5.212, 4.645], [8.139, 2.793, 1.41], [3.858, 3.44, 3.466], [3.635, 9.464, 8.85], [8.484, 10.903, 0.883], [4.216, 8.844, 3.328], [3.636, 8.927, 0.398], [10.211, 6.128, 6.694], [6.804, 7.187, 4.424], [4.257, 0.64, 3.28], [1.247, 6.922, 2.978], [7.499, 9.719, 3.222], [6.219, 8.114, 1.466]], "Zr": [[10.489, 7.178, 8.655], [5.653, 10.182, 2.577], [4.801, 6.823, 0.101], [3.614, 2.328, 7.87], [9.176, 3.896, 10.629], [1.889, 4.993, 10.393], [5.381, 2.07, 4.53], [2.771, 5.282, 2.54], [2.1, 8.1, 10.165], [8.011, 3.674, 5.721], [4.039, 10.872, 10.35], [2.286, 3.347, 5.288], [8.786, 0.772, 2.96], [3.529, 2.211, 1.826], [2.526, 0.218, 4.661], [7.102, 1.522, 8.015], [10.63, 4.019, 7.843], [7.151, 9.173, 10.872], [7.302, 6.333, 8.842], [10.654, 9.531, 4.583], [3.487, 7.955, 5.078], [7.067, 1.321, 0.3], [0.1, 6.15, 4.733], [0.443, 3.173, 2.561]]}}, "run_times": ["melt and quench on the learned potential PET-MAD-S 1.6 (with VASP's single points, to correct its pressure), 6 runs (104 atoms): 4,385 to 14,986 s each on 4 vCPUs (AMD EPYC, Intel Xeon).", "r²SCAN+rVV10 relaxation in VASP, 6 runs (104 atoms): 542 to 998 s each on 16 vCPUs (AMD EPYC, Intel Xeon).", "r²SCAN response to a field in VASP, 4 runs (104 atoms): 1,473 to 3,708 s each on 16 vCPUs (AMD EPYC, Intel Xeon).", "r²SCAN+rVV10 force constants in VASP, 4 runs (104 atoms): 603 to 1,219 s each on 16 vCPUs (AMD EPYC).", "r²SCAN+rVV10 elastic constants in VASP, 6 runs (104 atoms): 1,011 to 1,607 s each on 16 vCPUs (AMD EPYC).", "HSE06 levels in VASP, 4 runs (104 atoms): 299 to 371 s each on 16 vCPUs (AMD EPYC, Intel Xeon).", "r²SCAN optical spectrum in VASP, 4 runs (104 atoms): 624 to 1,466 s each on 16 vCPUs (AMD EPYC, Intel Xeon)."]}